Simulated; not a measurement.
{"formula": "LaIrSn3", "space_group": "Pmn2_1", "property": "plasma frequency and Fermi velocity", "method": {"name": "r²SCAN", "program": "The DFT code and BoltzTraP2 26.3.1", "known_error": "In our tests on 28 metals, its plasma frequencies missed the measured ones by 13% in the median and were mostly too high, most of all in the magnets Fe and FeSn, at 1.7 and 2.6 times the measured."}, "notes": ["BoltzTraP2 interpolated the bands from 952 irreducible k-points. The sums over the Fermi surface are at 300 K, without spin–orbit coupling. The plasma frequency is Drude's, unscreened. All electrons are taken to have one mean free path λ, which isn't calculated. Correlations that make electrons heavier are left out."], "values": {"plasma_frequency_eV": 2.0, "rms_fermi_velocity_1e5_m_per_s": 3.34, "resistivity_times_mean_free_path_1e-16_ohm_m2": 47.4, "lowest_plasma_frequency_eV": 1.75, "highest_plasma_frequency_eV": 2.32, "resistivity_times_mean_free_path_along_best_axis_1e-16_ohm_m2": 41.7, "resistivity_times_mean_free_path_along_worst_axis_1e-16_ohm_m2": 55.9}, "structure": {"cell": {"a": 6.749, "b": 6.096, "c": 6.249}, "sites": [["La", "2a", 0, 0.1354, 0], ["Ir", "2a", 0, 0.6055, 0.2375], ["Sn", "2a", 0, 0.8946, 0.5386], ["Sn", "4b", 0.2408, 0.3353, 0.4376]], "relaxed_in": "r²SCAN", "starting_structure": "a calculated one from the Alexandria database"}, "ground_state": {"method": "r²SCAN", "program": "dft", "energy_above_hull_meV_per_atom": 31, "magnetic_order": "none"}, "notes_on_the_results": {"notes": ["The plasma frequency is 2.32 eV along a, 1.90 along c and 1.75 along b, with a root mean square of 2.00. On their own k-mesh, these sums have 0.35 states per eV and atom at the Fermi level.", "The resistivity times λ is 41.7 × 10⁻¹⁶ Ω m² along a, 46.9 along c and 55.9 along b, with a harmonic mean of 47.4."]}, "run_times": {"this_property": ["r²SCAN single point with band energies, 7 runs (10 atoms, 200 k-points): from 13 s (bands at 63 k-points) to 1.7 min (bands at 952 k-points) on 16 vCPUs, summing to 5.3 min.", "BoltzTraP2, band interpolation and Boltzmann transport, 4 runs (10 atoms): from 3 s (5 bands, 63 irreducible k-points) to 5 s (6 bands, 952 irreducible k-points) on 4 vCPUs (AMD EPYC), summing to 14 s.", "Together these used 87 vCPU-minutes."]}}